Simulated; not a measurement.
{"formula": "CsLuS2", "space_group": "R-3m", "property": "lattice thermal conductivity", "of": {"temperature_K": 300}, "method": {"name": "the phonons' Boltzmann equation with three-phonon, four-phonon and isotope scattering, and wave-like tunnelling between branches, on forces from r²SCAN+rVV10", "program": "The DFT code, phono3py 4.13 and FourPhonon 1.3, with our own scripts for the force constants", "known_error": "In our test of r²SCAN near 300 K on 44 crystals that are bonded in three dimensions, it lay typically 13% above single crystals' measured values and 50% above polycrystals', and one in ten was off by a factor of 2."}, "notes": ["The crystal is taken as perfectly ordered, and any mixing of its elements on one kind of site, as in a solid solution, would usually lower the conductivity, and greatly if their masses differ widely.", "The conductivity is a mean over directions, for the perfect lattice as it is at 0 K, whether or not that survives to this temperature.", "The force constants were fitted to the forces in 108 randomly displaced supercells, with Born charges found by perturbation theory with r²SCAN.", "The strongest bonds set the cubic forces' share, which says little of a loosely held atom.", "The carriers' medians are weighted by the heat that each mode carries, and that of the free path needn't be the product of the other two. These medians follow whichever modes still carry the heat, so more scattering can raise them.", "Branches are counted from the lowest at each wavevector.", "The phonons' mesh has 3,969 wavevectors, and a listed mode's share of the heat is that of all its equivalent wavevectors together. The modes nearest Γ also stand for the longer waves that the mesh misses, so their shares, and those of the lowest frequencies, depend on the mesh.", "Tunnelling between branches is in the conductivity, and is left out of the shares of the heat and of the medians.", "The grains' walls are taken to scatter every phonon. The values by axis within one grain have the bulk crystal's tunnelling.", "Wavevectors q are in the reciprocal axes of the conventional cell.", "The remaining notes are on the crystal's structure and ground state.", "The gap in r²SCAN+rVV10 is typically 20 to 30% too narrow, by our tests."], "caution": "Some of these results are doubtful; see the notes after them.", "structure": {"cell": {"a": 3.97, "c": 23.994}, "sites": [["Cs", "3a", 0, 0, 0], ["Lu", "3b", 0, 0, 0.5], ["S", "6c", 0, 0, 0.2267]], "relaxed_in": "r²SCAN+rVV10", "starting_structure": "a calculated one from the Materials Project"}, "values": {"conductivity_W_per_m_K": 4.3, "conductivity_by_axis_W_per_m_K": {"a": 4.9, "b": 4.9, "c": 3.1}, "isotopically_pure_conductivity_W_per_m_K": 4.3, "conductivity_in_100_nm_grains_W_per_m_K": 3.0, "conductivity_by_axis_within_one_100_nm_grain_W_per_m_K": {"a": 3.6, "b": 3.6, "c": 1.9}, "frequency_below_which_heat_is_carried_in_100_nm_grains_cm-1": {"50%": 61, "90%": 116}, "percent_of_heat_by_the_lowest_three_branches_in_100_nm_grains": 56, "lattice_thermal_diffusivity_mm2_per_s": 3.0, "isochoric_heat_capacity_MJ_per_m3_K": 1.43, "heat_carriers": {"median_free_path_nm": 29, "median_speed_km_per_s": 1.9, "median_lifetime_ps": 15, "percent_of_heat_capacity_that_carries_half_the_heat": 2.7}, "frequency_below_which_heat_is_carried_cm-1": {"50%": 51, "90%": 107}, "percent_of_heat_by_frequency_cm-1": {"0 to 20": 14, "20 to 40": 23, "40 to 60": 23, "60 to 80": 16, "80 to 100": 11, "100 to 120": 7, "120 to 140": 1, "140 to 160": 0, "160 to 180": 0, "180 to 200": 1, "over 200": 5}, "percent_of_heat_by_branch": {"1": 25, "2": 20, "3": 20, "4": 6, "5": 17, "6": 7, "7 to 12": 5}, "modes_that_carry_the_most_heat": [{"branch": 3, "at": "q = (1/21, 0, 0)", "equivalent_wavevectors": 6, "frequency_cm-1": 19, "speed_km_per_s": 4.1, "lifetime_ps": 78, "percent_of_heat": 3.4}, {"branch": 1, "at": "q = (0, 1/21, 1/3)", "equivalent_wavevectors": 6, "frequency_cm-1": 16, "speed_km_per_s": 2.6, "lifetime_ps": 160, "percent_of_heat": 2.4}, {"branch": 2, "at": "q = (1/21, 0, 1/3)", "equivalent_wavevectors": 6, "frequency_cm-1": 16, "speed_km_per_s": 2.5, "lifetime_ps": 140, "percent_of_heat": 2.0}, {"branch": 3, "at": "q = (0, 0, 1/3)", "equivalent_wavevectors": 2, "frequency_cm-1": 20, "speed_km_per_s": 4.3, "lifetime_ps": 110, "percent_of_heat": 1.9}, {"branch": 3, "at": "q = (0, 1/21, 1/3)", "equivalent_wavevectors": 6, "frequency_cm-1": 25, "speed_km_per_s": 3.8, "lifetime_ps": 47, "percent_of_heat": 1.6}, {"branch": 2, "at": "q = (1/21, 0, 0)", "equivalent_wavevectors": 6, "frequency_cm-1": 11, "speed_km_per_s": 2.5, "lifetime_ps": 88, "percent_of_heat": 1.4}, {"branch": 1, "at": "q = (1/21, 0, 1/3)", "equivalent_wavevectors": 6, "frequency_cm-1": 13, "speed_km_per_s": 1.9, "lifetime_ps": 140, "percent_of_heat": 1.2}, {"branch": 3, "at": "q = (1/21, 1/21, 0)", "equivalent_wavevectors": 6, "frequency_cm-1": 32, "speed_km_per_s": 3.8, "lifetime_ps": 35, "percent_of_heat": 0.9}], "heat_capacity_weighted_anharmonic_linewidth_percent_of_frequency": 1.6, "cubic_forces_at_classical_thermal_displacements_percent_of_harmonic": 20, "four_phonon_percent_of_heat_carrying_phonons_scattering": 14, "tunnelling_percent_of_conductivity": 2}, "ground_state": {"method": "r²SCAN+rVV10", "program": "dft", "energy_above_hull_meV_per_atom": 0, "magnetic_order": "none"}, "notes_on_the_results": {"notes": ["The conductivity would be 24% higher without four-phonon scattering, and 6% lower in the relaxation-time approximation.", "Our own correction for the longest sound waves, which phono3py's mesh samples poorly, gives 7% of the conductivity.", "By the fitted force constants, the lowest optical mode at Γ is 58 cm⁻¹, moving the atoms mostly perpendicular to c, with 63% of its kinetic energy on Cs and 33% on Lu; and the lowest mode of the waves that double the cell, at q = (0, 0, 3/2), is 38 cm⁻¹, moving the atoms mostly perpendicular to c, with 80% of its kinetic energy on Lu and 20% on S. Under 40 cm⁻¹ the fit can be off by tens of cm⁻¹, and can hide a weak instability.", "A separate calculation of its harmonic spectrum, by frozen waves, found no imaginary mode at its own wavevectors."]}, "run_times": {"this_property": ["Drawing of randomly displaced supercells: 1 s on 4 vCPUs (Intel Xeon).", "r²SCAN+rVV10 single point, 58 runs: from 7 s (24 atoms, 12 k-points) to 25 s (32 atoms, 24 k-points) on 16 vCPUs (AMD EPYC), summing to 12 min.", "r²SCAN+rVV10 single point, 54 runs: from 13 s (16 atoms, 12 k-points) to 35 s (24 atoms, 10 k-points) on 4 vCPUs, summing to 19 min.", "r²SCAN DFPT permittivity and Born charges with their ground state (4 atoms, 100 k-points, further k-points of its own for the field's response): 18 s on 4 vCPUs (AMD EPYC).", "phono3py and FourPhonon, phonon Boltzmann transport with three-phonon scattering and randomly sampled four-phonon processes, after a fit of force constants to given forces (4 atoms, 3,969 three-phonon q-points): 4.3 min on 16 vCPUs (Intel Xeon).", "Together these used 5.8 vCPU-hours."]}}